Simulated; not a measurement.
{"material": "amorphous SiO₂/largely crystalline HfO₂ with an oxide layer of 50% Sc and 50% W", "family": "dipole layers between amorphous silica and largely crystalline hafnia", "design": {"dopant": "W", "codopant": "Sc", "share": 50}, "added_cations_1e14_per_cm2": {"Sc": 3.63, "W": 3.63}, "method": "Learned potentials made this structure. NEP89 quenched the two films, and PET-MAD relaxed them, and then, with every mass set to 25 u, melted the middle of the stack at 5000 K, held it at 3200 K for 4.5 ps, cooled it to 1400 K in 9 ps and then to 100 K, and relaxed it. r²SCAN at 500 eV (PAW, Γ point, dipole correction) then relaxed it for up to 12 steps, towards 0.12 eV/Å. Atoms tagged 0 stayed where the potentials put them, and those tagged 2 moved as one body. The undoped stacks' and crystalline oxides' values were calculated beforehand in the DFT code, with the same PAW files. A threshold shift is the vacuum step of a blank, which is the same stack with a layer of HfO₂, less this stack's.", "check_against_measurements": "This method missed its check: for six elements, differences between mean shifts were 0.32 V off, where 0.25 was allowed and predicting no change gives 0.44. That supports a large change's direction, and not its size. The other quantities are unchecked. Measured with Sc alone, in other stacks: −0.05 V for a whole film of its oxide, with fixed charge taken out (Adachi et al., ECS Transactions 11(4), 157, 2007). No measured shift was compared for W.", "limits": "There is no silicon channel, gate metal or fixed charge, and the layer was put at the interface by hand. The potentials have no explicit long-range electrostatics. PET-MAD's energies favour large dipoles more than r²SCAN's do, so it probably exaggerates differences between layers. The slab's free faces can set its gap. The melt's height is fixed by an assumed volume for each oxide, which the added thickness mostly repeats.", "note": "This is one small glass. Its step scatters from glass to glass by 0.6 to 1.2 V, depending on the layer, so only the mean of many is a prediction. A state's shares are as the DFT code divides it among the atoms, and another division would give other shares.", "zero_of_the_shifts": "The blank only adds HfO₂ to HfO₂, which should shift nothing, yet its vacuum step lies 0.26 ± 0.05 V from that of the stack with no layer, for an unknown cause. So the zero of these shifts is unsure by about that much, and those from the blank were mostly more negative than the measured ones. This layer's mean shift is negative from the blank and positive from the stack with no layer, so the calculation doesn't show which way it moves a threshold.", "threshold_shift_of_all_cells_V": {"mean": -0.121, "standard_error": 0.074, "cells": 128, "mean_from_the_stack_with_no_layer": 0.144}, "r2SCAN": {"vacuum_step_hafnia_less_silica_eV": -0.569, "slab_gap_eV": 3.606, "highest_filled_state_shares": {"Si": 0.0, "O": 0.95, "Hf": 0.05, "W": 0.0, "Sc": 0.0}, "lowest_empty_state_shares": {"Si": 0.0, "O": 0.37, "Hf": 0.04, "W": 0.5, "Sc": 0.08}, "threshold_shift_V": -0.975, "largest_force_left_eV_per_angstrom": 0.554, "dopants": {"Sc": {"effective_coordination_number": 4.71, "oxygen_bond_angstrom": 2.063, "share_of_its_oxygens_on_Si": 0.0, "share_of_its_oxygens_on_Hf": 0.33}, "W": {"effective_coordination_number": 4.4, "oxygen_bond_angstrom": 1.82, "share_of_its_oxygens_on_Si": 0.0, "share_of_its_oxygens_on_Hf": 0.39}}, "Si_O_Si_bridges": 48, "oxygens_on_one_Si": 0, "O_O_bonds": 0}, "structure_from_the_learned_potentials": {"cell_angstrom": [10.5, 10.5, 30.0], "elements": "Si O Si Si Si O O O O Si O O Si O O O O O Si O O Si O O Si Si O Si O Si O O O O Si O O Si O Si O O O Si Si O Si Si Si O Si O O O Si O O O O O O O O Si O O O O O Si O O Hf O Hf O O O O O O Hf O O O Hf Hf O Hf O O Hf Hf Hf O O Hf O Hf O O Hf Hf Hf O Hf O O O Hf O O Hf Hf Hf O O O O O O Hf O O Hf O O O O O O O O O O Hf O O Hf Hf O O O O O O W Sc Sc O O O O O Sc O W O O W O O O W O O O Sc O O", "tags": "00001001110001000001110011011001110110111000011011000011100110111100100022121212221221212222211121112112212222112212212112211122222111111211111111111111111111111111111111", "positions_angstrom": [[8.664, 9.329, 6.367], [10.185, 8.838, 6.306], [7.684, 6.596, 6.22], [7.259, 2.282, 8.646], [7.866, 8.827, 11.763], [2.057, 10.131, 6.288], [5.978, 1.662, 7.852], [2.683, 5.503, 11.38], [4.412, 7.373, 12.055], [2.812, 2.39, 9.185], [9.453, 3.037, 5.373], [3.985, 9.291, 7.763], [4.941, 5.082, 6.393], [10.093, 10.351, 9.567], [10.035, 4.465, 7.622], [1.264, 8.725, 8.352], [8.048, 9.364, 7.887], [1.68, 3.224, 8.419], [7.469, 8.053, 8.687], [3.661, 9.756, 12.727], [3.574, 7.298, 9.6], [2.078, 9.926, 12.37], [6.226, 5.941, 5.877], [8.746, 0.332, 5.757], [5.282, 4.355, 9.298], [3.948, 6.366, 10.89], [8.416, 2.32, 7.531], [9.137, 0.736, 10.545], [4.184, 3.182, 9.433], [5.539, 1.998, 6.306], [4.389, 0.881, 6.036], [0.39, 6.119, 12.509], [0.139, 7.939, 10.61], [7.846, 1.389, 9.848], [3.386, 0.126, 7.078], [2.233, 2.048, 10.638], [0.488, 4.922, 10.082], [2.026, 5.938, 6.241], [8.564, 10.287, 11.712], [4.842, 8.927, 11.931], [6.77, 3.712, 9.234], [6.88, 1.986, 5.384], [7.811, 8.13, 5.619], [4.512, 8.522, 9.065], [0.859, 4.606, 8.536], [10.087, 1.866, 11.2], [1.081, 2.12, 11.744], [1.22, 8.806, 6.73], [1.157, 5.04, 11.551], [5.159, 5.348, 10.561], [9.922, 4.499, 5.993], [8.8, 5.603, 5.598], [1.813, 5.718, 7.842], [5.887, 7.891, 8.546], [10.485, 7.668, 12.206], [1.078, 3.626, 12.353], [6.391, 9.021, 12.43], [4.932, 5.23, 7.997], [3.539, 5.602, 5.775], [1.892, 9.798, 10.752], [1.545, 0.937, 12.795], [0.9, 5.006, 5.477], [4.812, 9.444, 10.38], [0.727, 9.207, 9.774], [7.794, 8.171, 10.269], [8.942, 7.937, 12.623], [4.967, 3.49, 6.082], [1.839, 7.519, 5.988], [1.129, 8.651, 12.939], [8.409, 1.913, 5.96], [7.998, 6.759, 7.835], [3.024, 1.074, 8.321], [6.225, 5.249, 23.101], [7.337, 3.499, 22.81], [4.502, 0.033, 20.544], [10.058, 10.497, 22.613], [3.247, 3.421, 18.675], [7.667, 1.75, 24.624], [10.162, 4.412, 16.28], [4.858, 1.747, 24.576], [10.057, 3.492, 22.609], [3.561, 10.496, 24.199], [0.708, 7.005, 19.064], [2.089, 10.496, 22.807], [7.338, 0.001, 22.811], [1.83, 8.735, 19.322], [0.973, 1.746, 23.09], [5.943, 5.298, 20.903], [0.975, 8.746, 23.092], [2.416, 8.747, 24.622], [2.416, 1.749, 24.616], [8.813, 3.496, 24.197], [0.975, 5.245, 23.091], [9.797, 3.569, 20.523], [8.664, 1.806, 20.618], [1.632, 10.096, 14.941], [6.226, 8.751, 23.099], [5.839, 7.034, 18.896], [9.782, 7.004, 20.527], [8.649, 5.307, 20.756], [4.809, 10.499, 22.616], [4.586, 6.988, 20.494], [1.924, 5.272, 19.209], [8.812, 10.499, 24.199], [7.669, 5.248, 24.627], [1.774, 1.816, 19.104], [10.11, 1.747, 24.569], [4.859, 5.248, 24.575], [2.087, 6.996, 22.809], [6.222, 1.75, 23.1], [6.031, 1.234, 17.357], [5.954, 3.561, 18.941], [3.561, 6.996, 24.201], [3.559, 3.496, 24.2], [9.711, 0.041, 20.503], [10.056, 6.995, 22.609], [4.859, 8.746, 24.572], [3.362, 8.834, 20.676], [2.416, 5.246, 24.621], [0.167, 7.306, 15.256], [5.949, 1.654, 20.748], [8.815, 6.997, 24.2], [7.669, 8.753, 24.626], [0.655, 1.77, 20.916], [4.581, 3.449, 20.39], [3.432, 5.203, 20.572], [4.808, 6.997, 22.616], [10.111, 5.245, 24.566], [4.808, 3.497, 22.617], [2.088, 3.498, 22.804], [10.111, 8.742, 24.568], [8.158, 10.448, 19.012], [0.668, 8.717, 20.985], [5.945, 8.682, 21.022], [3.376, 1.736, 20.578], [7.21, 8.692, 19.417], [0.699, 5.292, 20.971], [7.337, 7.0, 22.816], [7.359, 1.934, 18.99], [7.246, 5.315, 19.182], [3.231, 7.103, 18.907], [8.383, 7.086, 18.968], [2.291, 5.468, 17.12], [8.662, 8.763, 20.85], [2.882, 7.202, 15.014], [8.524, 1.959, 17.096], [4.609, 0.161, 17.272], [1.696, 1.642, 15.349], [3.662, 3.688, 16.628], [7.366, 5.223, 17.046], [8.454, 3.644, 18.966], [3.651, 1.277, 16.195], [0.713, 3.617, 19.08], [1.276, 1.844, 17.163], [3.902, 7.116, 17.028], [5.271, 3.348, 15.426], [9.195, 2.977, 15.823], [1.948, 8.512, 17.148], [4.807, 5.461, 16.598], [6.338, 4.809, 15.601], [2.283, 3.635, 15.14], [6.307, 5.969, 14.338], [0.682, 10.442, 19.094], [1.574, 8.37, 15.412], [10.192, 2.007, 14.734], [3.225, 0.139, 18.6], [4.72, 9.062, 16.473], [1.272, 5.286, 15.487], [5.521, 9.893, 18.907], [7.849, 3.645, 14.847]]}, "structure_after_r2SCAN": {"cell_angstrom": [10.5, 10.5, 30.0], "elements": "Si O Si Si Si O O O O Si O O Si O O O O O Si O O Si O O Si Si O Si O Si O O O O Si O O Si O Si O O O Si Si O Si Si Si O Si O O O Si O O O O O O O O Si O O O O O Si O O Hf O Hf O O O O O O Hf O O O Hf Hf O Hf O O Hf Hf Hf O O Hf O Hf O O Hf Hf Hf O Hf O O O Hf O O Hf Hf Hf O O O O O O Hf O O Hf O O O O O O O O O O Hf O O Hf Hf O O O O O O W Sc Sc O O O O O Sc O W O O W O O O W O O O Sc O O", "tags": "00001001110001000001110011011001110110111000011011000011100110111100100022121212221221212222211121112112212222112212212112211122222111111211111111111111111111111111111111", "positions_angstrom": [[8.664, 9.329, 6.367], [10.185, 8.838, 6.306], [7.684, 6.596, 6.22], [7.259, 2.282, 8.646], [7.862, 8.831, 11.76], [2.057, 10.131, 6.288], [5.978, 1.662, 7.852], [2.672, 5.502, 11.354], [4.398, 7.383, 12.051], [2.807, 2.387, 9.197], [9.453, 3.037, 5.373], [3.985, 9.291, 7.763], [4.941, 5.082, 6.393], [10.096, 10.377, 9.54], [10.035, 4.465, 7.622], [1.264, 8.725, 8.352], [8.048, 9.364, 7.887], [1.68, 3.224, 8.419], [7.469, 8.053, 8.687], [3.646, 9.768, 12.711], [3.572, 7.3, 9.594], [2.055, 9.92, 12.375], [6.226, 5.941, 5.877], [8.746, 0.332, 5.757], [5.275, 4.357, 9.304], [3.939, 6.37, 10.89], [8.416, 2.32, 7.531], [9.146, 0.746, 10.541], [4.178, 3.182, 9.429], [5.539, 1.998, 6.306], [4.389, 0.881, 6.036], [0.356, 6.126, 12.449], [0.104, 7.96, 10.581], [7.849, 1.396, 9.844], [3.386, 0.126, 7.078], [2.234, 2.041, 10.648], [0.481, 4.903, 10.075], [2.026, 5.938, 6.241], [8.57, 10.284, 11.691], [4.831, 8.94, 11.931], [6.763, 3.713, 9.22], [6.88, 1.986, 5.384], [7.811, 8.13, 5.619], [4.512, 8.522, 9.065], [0.859, 4.606, 8.536], [10.093, 1.876, 11.196], [1.085, 2.117, 11.762], [1.22, 8.806, 6.73], [1.146, 5.037, 11.55], [5.155, 5.356, 10.56], [9.922, 4.499, 5.993], [8.8, 5.603, 5.598], [1.813, 5.718, 7.842], [5.887, 7.891, 8.546], [10.473, 7.677, 12.181], [1.09, 3.627, 12.359], [6.384, 9.029, 12.419], [4.932, 5.23, 7.997], [3.539, 5.602, 5.775], [1.883, 9.818, 10.746], [1.512, 0.926, 12.815], [0.9, 5.006, 5.477], [4.808, 9.446, 10.372], [0.721, 9.225, 9.772], [7.783, 8.175, 10.264], [8.932, 7.94, 12.617], [4.967, 3.49, 6.082], [1.839, 7.519, 5.988], [1.107, 8.654, 12.892], [8.409, 1.913, 5.96], [7.998, 6.759, 7.835], [3.024, 1.074, 8.321], [5.912, 5.2, 23.315], [7.024, 3.45, 23.025], [4.15, 0.017, 20.793], [9.745, 10.448, 22.827], [2.972, 3.306, 18.834], [7.354, 1.701, 24.839], [10.044, 4.258, 16.726], [4.545, 1.698, 24.791], [9.744, 3.443, 22.823], [3.248, 10.447, 24.414], [0.427, 6.949, 19.248], [1.776, 10.447, 23.022], [7.025, -0.048, 23.025], [1.552, 8.677, 19.504], [0.66, 1.697, 23.304], [5.637, 5.294, 21.097], [0.662, 8.697, 23.307], [2.103, 8.698, 24.836], [2.103, 1.7, 24.83], [8.5, 3.447, 24.412], [0.662, 5.196, 23.305], [9.523, 3.521, 20.736], [8.386, 1.76, 20.87], [1.713, 10.002, 14.978], [5.913, 8.702, 23.313], [5.49, 7.026, 19.02], [9.504, 6.941, 20.74], [8.362, 5.236, 20.973], [4.496, 10.45, 22.831], [4.273, 6.943, 20.709], [1.652, 5.229, 19.357], [8.499, 10.45, 24.414], [7.356, 5.198, 24.841], [1.454, 1.757, 19.278], [9.797, 1.698, 24.783], [4.546, 5.199, 24.79], [1.774, 6.947, 23.023], [5.909, 1.701, 23.314], [5.85, 1.201, 17.579], [5.679, 3.502, 19.171], [3.248, 6.946, 24.415], [3.246, 3.447, 24.414], [9.429, -0.036, 20.728], [9.743, 6.946, 22.823], [4.546, 8.697, 24.786], [3.054, 8.785, 20.892], [2.103, 5.197, 24.836], [0.401, 7.112, 15.22], [5.624, 1.613, 20.996], [8.502, 6.948, 24.415], [7.356, 8.704, 24.84], [0.373, 1.708, 21.096], [4.273, 3.388, 20.593], [3.132, 5.138, 20.738], [4.495, 6.948, 22.83], [9.798, 5.196, 24.78], [4.495, 3.448, 22.831], [1.775, 3.449, 23.018], [9.798, 8.693, 24.783], [7.845, 10.358, 19.343], [0.369, 8.677, 21.174], [5.629, 8.588, 21.239], [3.032, 1.713, 20.808], [6.924, 8.636, 19.689], [0.41, 5.247, 21.167], [7.024, 6.951, 23.03], [7.105, 1.864, 19.257], [6.979, 5.244, 19.401], [2.953, 7.062, 19.102], [8.075, 7.04, 19.232], [2.14, 5.385, 17.305], [8.367, 8.685, 21.12], [3.171, 7.409, 15.328], [8.549, 1.531, 17.654], [4.407, 0.166, 17.562], [1.549, 1.537, 15.501], [3.523, 3.665, 16.811], [7.177, 5.288, 17.339], [8.185, 3.583, 19.154], [3.357, 1.302, 16.566], [0.453, 3.557, 19.296], [0.679, 1.866, 17.263], [4.032, 7.034, 17.37], [5.148, 3.188, 15.687], [9.388, 2.563, 16.476], [1.694, 8.556, 17.347], [4.727, 5.354, 16.734], [6.37, 4.526, 15.883], [2.093, 3.508, 15.348], [6.508, 5.504, 14.487], [0.389, 10.395, 19.279], [1.685, 8.314, 15.595], [10.053, 1.774, 14.989], [2.943, 0.11, 18.845], [4.589, 9.104, 16.753], [0.995, 5.119, 15.767], [5.233, 9.917, 19.19], [7.854, 3.255, 15.716]]}, "run_times": ["melt and quench of 2 cells with the learned potential PET-MAD, 64 runs (170 atoms): 4,254 to 5,451 s each on 4 vCPUs (AMD EPYC).", "r²SCAN relaxation, 128 runs (170 atoms): 150 to 1,060 s each on 16 vCPUs (AMD EPYC, Intel Xeon).", "HSE06 single point, 4 runs (170 atoms): 448 to 1,343 s each on 16 vCPUs (AMD EPYC, Intel Xeon)."]}